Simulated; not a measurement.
{"series": "Crystals of M(acac)(OMe)4 (acac is CC(=O)C=C(C)[O-]; OMe is C[O-])", "what_changes": "the metal M, or the crystal's form", "about": "These values are gathered from the members' own records, and the series may have further members that aren't given here. A pair of members is compared in the methods that have both. The methods disagree on it if two put it in opposite orders, each by more than any stated margin, and it's otherwise too close to tell if one is within that margin. Signs are counted likewise. A percentage is null where the mean size is within the margin. Agreement between methods doesn't show that they're right.", "quantities": [{"quantity": "the static energy of sublimation, in kJ/mol", "methods_and_checks": ["Plane-wave PAW DFT in VASP 6.6.1, at 520 eV, without spin–orbit coupling. rev-vdW-DF2 relaxed the crystal, with its cell and in its starting symmetry unless a mode at Γ proved clearly unstable, and the free molecule. r²SCAN-D4, r²SCAN+rVV10 and, in all but the dearest crystals, PBE0-D4 are single points on those structures. The compound is taken to stay this crystal and to evaporate whole: melting, other crystal forms, the loss of a ligand and decomposition weren't calculated, so a value doesn't show that it can be sublimed. In a check against measurements, rev-vdW-DF2 met our marks for enthalpies and temperatures, but missed our mark for changes between like compounds. They're mostly halides, carbonyls, cyclopentadienyls and β-diketonates, with no amide or alkoxide. Some vibrations, single points and gases' shapes were redone after its first scores. On 69 measured crystals the enthalpy's mean error was 13% in rev-vdW-DF2, 13% in r²SCAN-D4, 19% in r²SCAN+rVV10 and 11% in PBE0-D4, with biases of +8%, +3%, +17% and +3%. Part of that is the measurements', as two of one compound differ by 13% on average, in the 39 that have several. In rev-vdW-DF2 the change between 92 like pairs was off by 14 kJ/mol (81% of its mean size), with the right sign in 40 of the 53 changes of 10 kJ/mol or more. On 29, the kelvins at which a measured pressure is reached were off by 8%, 12%, 8% and 12%, in that order of methods, and the pressures by a mean 1.0, 1.6, 1.0 and 1.7 powers of ten. For the 16 metal-organics, hypothetical packings included, log10 of the calculated pressure over the measured one averaged +1.2, +1.9, +0.1 and +2.4, and 9 M(acac)3's entropies of sublimation were 12 to 20% too high, which r²SCAN+rVV10's high enthalpies offset. Hypothetical packings were off by 24% in 25 enthalpies and 15% in 6 temperatures, in rev-vdW-DF2. The worst temperature, ZrBr4's, was off by -44%."], "members": [{"member": "Nb(acac)(OMe)4 in Pbca, hypothetical, packed as its analogue in COD 7702500", "rev-vdW-DF2": 124.7, "r²SCAN-D4": 117.0, "r²SCAN+rVV10": 135.7, "PBE0-D4": 107.8}, {"member": "Ta(acac)(OMe)4 in Pbca, COD 7702500", "rev-vdW-DF2": 127.4, "r²SCAN-D4": 118.3, "r²SCAN+rVV10": 138.4, "PBE0-D4": 108.8}], "agreement": {"margin": 2.0, "all methods": {"on_each_member's_sign": {"agree": 2, "disagree": 0}, "on_each_pair's_order": {"agree": 0, "disagree": 0, "too_close_to_tell": 1}}, "r²SCAN-D4 against rev-vdW-DF2": {"on_each_member's_sign": {"agree": 2, "disagree": 0}, "on_each_pair's_order": {"agree": 0, "disagree": 0, "too_close_to_tell": 1}, "mean_difference": -8.4, "mean_absolute_difference_as_percent_of_the_mean_size": 6.7, "mean_absolute_difference_in_changes_between_members_as_percent_of_their_mean_size": 51.9}, "r²SCAN+rVV10 against rev-vdW-DF2": {"on_each_member's_sign": {"agree": 2, "disagree": 0}, "on_each_pair's_order": {"agree": 1, "disagree": 0}, "mean_difference": 11.0, "mean_absolute_difference_as_percent_of_the_mean_size": 8.7, "mean_absolute_difference_in_changes_between_members_as_percent_of_their_mean_size": 0.0}, "PBE0-D4 against rev-vdW-DF2": {"on_each_member's_sign": {"agree": 2, "disagree": 0}, "on_each_pair's_order": {"agree": 0, "disagree": 0, "too_close_to_tell": 1}, "mean_difference": -17.8, "mean_absolute_difference_as_percent_of_the_mean_size": 14.1, "mean_absolute_difference_in_changes_between_members_as_percent_of_their_mean_size": 63.0}}}]}